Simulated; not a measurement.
{"formula": "Ti3Rh2Au3", "space_group": "P-62m", "property": "Bader charges", "method": {"name": "r²SCAN, with Bader's analysis of the density", "program": "our DFT code", "known_error": "In our tests on over 100 crystals, our DFT code's and VASP's mean charges of an element differed by 0.01 e in the median, and by about 0.3 e at most, in perchlorates, where our DFT code's match a calculation with all the electrons."}, "notes": ["A Bader charge is not an oxidation state: in a salt it's usually smaller, and in an alloy it also counts how the atoms share the space.", "Our own script averages the atoms' charges, and gives any maximum of the density on a bond between two like atoms of a non-metal or metalloid to those atoms.", "Electrons between the atoms, as in an electride, count as an atom's unless the density has a maximum there.", "The values leave out spin–orbit coupling."], "structure": {"cell": {"a": 7.077, "c": 2.969}, "sites": [["Ti", "3f", 0.4122, 0, 0], ["Rh", "2d", "1/3", "2/3", 0.5], ["Au", "3g", 0.7678, 0, 0.5]], "relaxed_in": "r²SCAN", "starting_structure": "a calculated one from the Alexandria database"}, "values": {"mean_charges_e": {"Ti": 1.53, "Rh": -1.15, "Au": -0.76}, "mean_basin_volumes_Å3": {"Ti": 9.7, "Rh": 18.5, "Au": 20.9}}, "ground_state": {"method": "r²SCAN", "program": "our DFT code", "energy_above_hull_meV_per_atom": 30, "magnetic_order": "none"}, "run_times": {"this_property": ["Our DFT code, r²SCAN single point with Bader charges (8 atoms, 833 k-points): 28 s on 4 vCPUs (AMD EPYC)."]}}